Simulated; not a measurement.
{"material": "amorphous B₅₁Al₂₁Si₁₆Ca₁₂ oxide", "family": "silicate glasses and oxynitrides", "design": {"base": "B", "second": "Ca", "second_percent": 12, "third": "Al", "third_percent": 21, "fourth": "Si", "fourth_percent": 16, "nitrogen": 0}, "nominal_atomic_percent": {"Al": 8.33, "B": 20.24, "Ca": 4.76, "O": 60.32, "Si": 6.35}, "method": "One cell of this glass, which learned potentials quenched from the melt and DFT then relaxed. One cell's values scatter about the glass's. Springs kept the hot anions from pairing. So fast a quench leaves more disorder than a real glass has, and the composition may really crystallise or unmix. VASP then calculated the cells in r²SCAN+rVV10 at one k-point, without spin. A cell counts as relaxed if no force is over 0.15 eV/Å. A learned potential proposes how the ions follow a strain or a field, and directions in which it slides are pinned. That can leave one cell's modulus a fifth too high. The moduli are Voigt's averages, an upper bound. Neighbours are counted within 1.32 times the cation's usual distance to its three nearest anions, and their means are over the cations. The mean bond length averages each kind of bond's median. The formation energy is from the elements' crystals and molecules, whose runs had their own cutoff and k-meshes, with no correction. The electrons' responses are plain r²SCAN's. The spectrum is of independent electrons on a finer mesh, with the empty bands raised by HSE06's shift. Tauc's line is fitted where α is 30,000 to 200,000 per cm, and no gap is given where it ends well below the cells' lowest transitions. The index is at 633 nm, from ε∞ in a finite field, with that spectrum's dispersion.", "check_against_measurements": {"summary": "Against measurements on dense films and bulk glasses of oxides and oxynitrides, this method's mean error, and its root-mean-square error in a change, were: density 1% low and 5% (45 cases); Young's modulus 18% low and 21% (29 cases); index 1% high and 3% (34 cases); dielectric constant κ 3% low and 37% (76 cases); Tauc gap 13% low and 23% (31 cases, and 1 with no value). Over amorphous materials of all sorts, they were 1% high and 2% for 50 bond lengths, and 1% high and 13% for 53 coordination numbers. No formation energy or thermal conductivity was compared.", "properties": {"density": {"bar": "met", "least_change_taken_as_resolved": "12%"}, "Young's modulus": {"bar": "missed, with an error in a change of 21% (23% among films), against a bar of 11% and 64% for predicting no change", "least_change_taken_as_resolved": "26%"}, "refractive index": {"bar": "missed, with an error in a change of 4.1% among films, against a bar of 3.5% and 19% for predicting no change", "least_change_taken_as_resolved": "7%"}, "dielectric constant κ": {"bar": "missed, with an error in a change of 37% (45% among films), against a bar of 15% and 90% for predicting no change", "least_change_taken_as_resolved": "57%"}, "Tauc gap": {"bar": "missed, with an error in a change of 23%, against a bar of 9% and 39% for predicting no change", "least_change_taken_as_resolved": "26%"}, "mean bond length": {"bar": "missed, with an error in a change of 2.7% among films, against a bar of 2% and 22% for predicting no change", "least_change_taken_as_resolved": "4%"}, "mean coordination number": {"bar": "missed, with an error in a change of 13% (15% among films), against a bar of 10% and 69% for predicting no change", "least_change_taken_as_resolved": "17%"}}}, "atoms_in_the_cell": {"Al": 9, "B": 21, "Ca": 5, "O": 62, "Si": 6}, "density_g_per_cm3": 2.532, "youngs_modulus_gpa": 75.053, "mean_coordination": 4.0, "mean_bond_length_angstrom": 1.724, "formation_energy_ev_per_atom": -2.871, "bulk_modulus_gpa": 61.835, "shear_modulus_gpa": 28.918, "failures": [], "structure_from_the_learned_potential": {"cubic_cell_side_angstrom": 10.582, "positions_angstrom": {"Al": [[3.21, 9.169, 1.787], [10.269, 6.706, 7.986], [7.259, 3.303, 0.819], [7.189, 8.401, 4.36], [8.67, 5.717, 10.047], [0.353, 8.476, 1.162], [3.236, 4.38, 8.397], [1.855, 3.321, 5.944], [10.353, 3.392, 3.333]], "B": [[6.7, 3.345, 6.289], [4.111, 4.187, 2.818], [9.594, 8.704, 9.634], [2.417, 2.501, 2.958], [5.378, 9.267, 8.294], [6.048, 4.562, 9.329], [6.649, 8.811, 10.392], [8.756, 6.948, 5.63], [3.511, 1.149, 4.865], [1.98, 5.888, 4.315], [2.069, 0.617, 6.808], [8.506, 4.895, 1.819], [3.824, 9.619, 9.763], [10.509, 7.191, 3.848], [1.737, 0.626, 1.323], [4.903, 10.068, 3.619], [9.285, 0.695, 3.052], [7.474, 7.213, 1.637], [0.409, 9.631, 7.631], [1.803, 2.414, 9.966], [3.441, 6.5, 2.337]], "Ca": [[6.131, 0.287, 6.083], [3.61, 8.38, 5.474], [6.027, 6.615, 7.474], [7.089, 5.138, 4.152], [4.47, 1.863, 0.345]], "O": [[5.61, 9.156, 4.496], [0.229, 7.761, 2.704], [3.241, 8.473, 9.337], [4.295, 6.333, 6.003], [1.112, 7.454, 10.579], [1.672, 10.17, 7.64], [9.117, 1.167, 6.153], [10.21, 9.573, 8.758], [9.327, 7.531, 4.509], [10.129, 5.273, 9.059], [8.488, 6.344, 1.2], [6.363, 2.261, 6.916], [2.455, 4.81, 4.977], [4.642, 10.306, 8.852], [1.485, 1.796, 6.828], [2.709, 2.216, 4.515], [5.971, 4.516, 6.089], [7.182, 7.356, 2.934], [8.805, 4.162, 0.529], [7.975, 9.696, 5.28], [9.38, 6.298, 6.594], [6.926, 10.085, 0.163], [7.165, 5.394, 9.194], [9.423, 1.991, 2.769], [4.727, 0.859, 4.305], [3.554, 7.513, 1.49], [1.369, 4.269, 7.523], [1.873, 1.24, 0.11], [1.408, 3.443, 2.82], [2.091, 1.184, 2.475], [9.518, 3.193, 7.673], [0.702, 6.28, 4.528], [6.74, 7.756, 0.635], [4.753, 4.355, 4.036], [2.967, 2.953, 9.505], [5.294, 8.897, 7.034], [10.564, 3.258, 5.169], [6.057, 3.476, 10.16], [6.727, 1.751, 1.32], [3.72, 2.947, 2.363], [4.965, 4.875, 8.611], [9.332, 4.772, 2.942], [10.088, 0.045, 3.988], [3.579, 9.552, 3.415], [0.57, 2.913, 9.719], [1.199, 7.529, 7.951], [2.716, 5.833, 9.224], [9.108, 7.468, 9.159], [7.969, 3.48, 5.586], [7.377, 7.058, 5.582], [6.245, 8.528, 9.101], [10.412, 9.43, 6.373], [9.494, 9.013, 0.356], [3.89, 10.089, 0.441], [2.822, 6.706, 3.583], [3.593, 3.704, 6.688], [3.907, 5.257, 2.005], [7.12, 4.499, 2.085], [5.64, 10.248, 2.397], [8.279, 10.484, 2.504], [3.148, 0.324, 5.944], [1.519, 9.814, 1.393]], "Si": [[4.288, 4.768, 5.616], [9.443, 10.333, 5.444], [9.334, 2.76, 6.14], [6.937, 0.205, 1.643], [2.103, 7.281, 9.328], [0.148, 3.856, 8.49]]}}, "structure_relaxed_by_dft": {"cubic_cell_side_angstrom": 10.628, "positions_angstrom": {"Al": [[3.204, 9.213, 1.803], [10.316, 6.729, 8.037], [7.274, 3.333, 0.836], [7.219, 8.429, 4.376], [8.701, 5.743, 10.089], [0.356, 8.51, 1.173], [3.247, 4.392, 8.442], [1.871, 3.339, 5.97], [10.417, 3.421, 3.344]], "B": [[6.728, 3.365, 6.315], [4.143, 4.213, 2.847], [9.636, 8.734, 9.684], [2.451, 2.512, 2.976], [5.393, 9.294, 8.336], [6.056, 4.603, 9.381], [6.661, 8.838, 10.453], [8.805, 6.983, 5.655], [3.527, 1.155, 4.895], [1.993, 5.903, 4.337], [2.075, 0.627, 6.84], [8.553, 4.92, 1.826], [3.817, 9.636, 9.812], [10.555, 7.199, 3.849], [1.748, 0.632, 1.332], [4.931, 10.117, 3.626], [9.339, 0.717, 3.053], [7.503, 7.238, 1.649], [0.382, 9.72, 7.663], [1.801, 2.418, 10.001], [3.458, 6.538, 2.364]], "Ca": [[6.178, 0.285, 6.098], [3.664, 8.424, 5.481], [6.064, 6.64, 7.507], [7.119, 5.16, 4.174], [4.494, 1.874, 0.334]], "O": [[5.647, 9.198, 4.503], [0.236, 7.784, 2.711], [3.256, 8.476, 9.383], [4.321, 6.363, 6.036], [1.12, 7.497, 0.005], [1.656, 10.232, 7.677], [9.141, 1.192, 6.122], [10.246, 9.594, 8.792], [9.376, 7.543, 4.518], [10.15, 5.282, 9.084], [8.516, 6.367, 1.204], [6.39, 2.269, 6.924], [2.476, 4.829, 5.007], [4.633, 10.322, 8.89], [1.493, 1.812, 6.844], [2.731, 2.23, 4.538], [5.998, 4.538, 6.121], [7.219, 7.378, 2.955], [8.822, 4.186, 0.526], [8.021, 9.734, 5.267], [9.43, 6.356, 6.634], [6.951, 10.114, 0.175], [7.183, 5.43, 9.242], [9.494, 2.018, 2.792], [4.745, 0.855, 4.336], [3.557, 7.556, 1.517], [1.383, 4.285, 7.552], [1.835, 1.252, 0.118], [1.431, 3.449, 2.84], [2.154, 1.19, 2.472], [9.581, 3.2, 7.678], [0.7, 6.271, 4.522], [6.762, 7.786, 0.654], [4.777, 4.374, 4.073], [2.977, 2.944, 9.542], [5.348, 8.941, 7.064], [10.621, 3.288, 5.181], [6.058, 3.527, 10.236], [6.759, 1.765, 1.302], [3.759, 2.973, 2.382], [4.98, 4.898, 8.64], [9.392, 4.795, 2.943], [10.138, 0.044, 3.985], [3.609, 9.589, 3.427], [0.573, 2.939, 9.746], [1.216, 7.508, 8.005], [2.719, 5.825, 9.302], [9.156, 7.488, 9.215], [8.007, 3.517, 5.615], [7.418, 7.097, 5.606], [6.239, 8.551, 9.165], [10.437, 9.519, 6.404], [9.543, 9.043, 0.362], [3.871, 10.127, 0.442], [2.835, 6.736, 3.616], [3.61, 3.725, 6.724], [3.94, 5.296, 2.046], [7.158, 4.518, 2.114], [5.672, 10.325, 2.408], [8.323, 10.568, 2.495], [3.155, 0.325, 5.973], [1.513, 9.863, 1.42]], "Si": [[4.311, 4.79, 5.652], [9.481, 10.39, 5.438], [9.379, 2.785, 6.141], [6.971, 0.218, 1.642], [2.113, 7.283, 9.386], [0.15, 3.877, 8.512]]}}, "run_times": ["melt and quench on the learned potential PET-MAD-S 1.6 (with VASP's single points, to correct its pressure), 6 runs (98 to 103 atoms): 4,577 to 7,759 s each on 4 vCPUs (AMD EPYC, Intel Xeon).", "r²SCAN+rVV10 relaxation in VASP, 6 runs (98 to 103 atoms): 282 to 1,179 s each on 16 vCPUs (AMD EPYC, Intel Xeon).", "r²SCAN response to a field in VASP, 4 runs (98 to 103 atoms): 940 to 2,148 s each on 16 vCPUs (AMD EPYC, Intel Xeon).", "r²SCAN+rVV10 force constants in VASP, 4 runs (98 to 103 atoms): 465 to 1,528 s each on 16 vCPUs (AMD EPYC, Intel Xeon).", "r²SCAN+rVV10 elastic constants in VASP, 6 runs (98 to 103 atoms): 704 to 1,149 s each on 16 vCPUs (AMD EPYC).", "HSE06 levels in VASP, 4 runs (98 to 103 atoms): 105 to 154 s each on 16 vCPUs (AMD EPYC).", "r²SCAN optical spectrum in VASP, 4 runs (98 to 103 atoms): 404 to 618 s each on 16 vCPUs (AMD EPYC, Intel Xeon).", "r²SCAN response to a field in VASP (again, by damped steps, as the Born charges had missed their sum rule) (103 atoms): 1,885 s on 16 vCPUs (AMD EPYC)."]}